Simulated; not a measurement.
{"material": "amorphous SiO₂/largely crystalline HfO₂ with an oxide layer of 75% Ge and 25% B", "family": "dipole layers between amorphous silica and largely crystalline hafnia", "design": {"dopant": "Ge", "codopant": "B", "share": 25}, "added_cations_1e14_per_cm2": {"B": 1.81, "Ge": 5.44}, "method": "Learned potentials made this structure. NEP89 quenched the two films, and PET-MAD relaxed them, and then, with every mass set to 25 u, melted the middle of the stack at 5000 K, held it at 3200 K for 4.5 ps, cooled it to 1400 K in 9 ps and then to 100 K, and relaxed it. r²SCAN at 500 eV (PAW, Γ point, dipole correction) then relaxed it for up to 12 steps, towards 0.12 eV/Å. Atoms tagged 0 stayed where the potentials put them, and those tagged 2 moved as one body. The undoped stacks' and crystalline oxides' values were calculated beforehand in the DFT code, with the same PAW files. A threshold shift is the vacuum step of a blank, which is the same stack with a layer of HfO₂, less this stack's.", "check_against_measurements": "This method missed its check: for six elements, differences between mean shifts were 0.32 V off, where 0.25 was allowed and predicting no change gives 0.44. That supports a large change's direction, and not its size. The other quantities are unchecked. No measured shift was compared for B. No measured shift was compared for Ge.", "limits": "There is no silicon channel, gate metal or fixed charge, and the layer was put at the interface by hand. The potentials have no explicit long-range electrostatics. PET-MAD's energies favour large dipoles more than r²SCAN's do, so it probably exaggerates differences between layers. The slab's free faces can set its gap. The melt's height is fixed by an assumed volume for each oxide, which the added thickness mostly repeats.", "note": "This is one small glass. Its step scatters from glass to glass by 0.6 to 1.2 V, depending on the layer, so only the mean of many is a prediction. A state's shares are as the DFT code divides it among the atoms, and another division would give other shares.", "zero_of_the_shifts": "The blank only adds HfO₂ to HfO₂, which should shift nothing, yet its vacuum step lies 0.26 ± 0.05 V from that of the stack with no layer, for an unknown cause. So the zero of these shifts is unsure by about that much, and those from the blank were mostly more negative than the measured ones. This layer's mean shift is negative from the blank and positive from the stack with no layer, so the calculation doesn't show which way it moves a threshold.", "threshold_shift_of_all_cells_V": {"mean": -0.161, "standard_error": 0.087, "cells": 124, "mean_from_the_stack_with_no_layer": 0.099}, "r2SCAN": {"vacuum_step_hafnia_less_silica_eV": -2.096, "slab_gap_eV": 3.831, "highest_filled_state_shares": {"O": 0.94, "Si": 0.0, "Hf": 0.06, "Ge": 0.0, "B": 0.0}, "lowest_empty_state_shares": {"O": 0.48, "Si": 0.01, "Hf": 0.35, "Ge": 0.16, "B": 0.0}, "threshold_shift_V": 0.47, "largest_force_left_eV_per_angstrom": 0.329, "dopants": {"B": {"effective_coordination_number": 2.98, "oxygen_bond_angstrom": 1.37, "share_of_its_oxygens_on_Si": 0.5, "share_of_its_oxygens_on_Hf": 0.33}, "Ge": {"effective_coordination_number": 4.36, "oxygen_bond_angstrom": 1.797, "share_of_its_oxygens_on_Si": 0.29, "share_of_its_oxygens_on_Hf": 0.62}}, "Si_O_Si_bridges": 42, "oxygens_on_one_Si": 12, "O_O_bonds": 0}, "structure_from_the_learned_potentials": {"cell_angstrom": [10.5, 10.5, 29.0], "elements": "O Si O O O O O O O O O O O Si Si Si O O Si Si O O O O Si Si O Si Si O Si O Si O O O O Si O Si Si O O O Si O O O O O Si O O O O O O O Si O Si O Si O O Si Si Si Si O O O O Hf O O O Hf O O O Hf O O Hf O O Hf Hf O O Hf O O O O Hf O O O O Hf Hf O Hf O Hf Hf O Hf O O O Hf O O Hf O O Hf O O O Hf Hf O Hf O O O O Hf Hf O O Hf O O O O O Hf O O Ge O O O O Ge O O O O B O Ge Ge O Ge O O O B O Ge O", "tags": "10011000111011110011001000001110011011000111110101101001111000011100110012112122211122112221111112212122222121121222112122112111221221122111222111111111111111111111111", "positions_angstrom": [[7.598, 9.102, 12.626], [8.002, 7.991, 6.18], [7.133, 3.147, 7.55], [7.99, 6.446, 9.52], [1.016, 6.746, 10.627], [8.863, 3.274, 5.643], [6.727, 7.056, 5.793], [1.797, 2.548, 8.629], [10.002, 8.217, 12.256], [3.262, 4.926, 15.305], [4.308, 7.993, 12.385], [3.029, 1.208, 6.715], [0.606, 0.782, 13.089], [7.277, 10.342, 13.652], [9.829, 3.882, 11.863], [2.719, 1.191, 16.091], [7.755, 9.486, 5.518], [6.931, 1.698, 5.294], [4.582, 6.42, 11.886], [3.917, 9.566, 12.073], [6.109, 5.636, 7.926], [7.339, 0.576, 7.654], [0.057, 3.495, 10.445], [2.779, 5.827, 8.531], [5.842, 5.8, 6.338], [6.678, 1.872, 8.421], [9.803, 2.257, 8.098], [6.895, 0.259, 6.095], [4.528, 8.844, 9.497], [9.207, 7.209, 18.497], [0.218, 6.746, 12.067], [10.271, 7.116, 8.311], [10.006, 3.238, 6.78], [2.319, 9.788, 11.754], [8.458, 3.017, 11.859], [5.298, 10.439, 6.097], [5.734, 6.106, 10.754], [7.822, 1.583, 11.446], [10.113, 4.796, 7.226], [2.876, 5.554, 6.931], [8.895, 7.682, 8.969], [7.092, 1.835, 9.997], [8.936, 0.379, 11.408], [4.813, 9.841, 10.742], [8.897, 9.237, 11.627], [2.74, 1.894, 12.074], [8.03, 8.326, 7.764], [3.266, 5.785, 11.182], [1.516, 6.285, 6.346], [4.239, 0.349, 13.083], [1.592, 0.746, 11.775], [4.183, 9.732, 8.263], [6.88, 1.116, 12.693], [0.881, 2.665, 6.131], [4.234, 6.1, 6.208], [8.937, 8.81, 10.078], [1.087, 6.453, 13.382], [3.202, 7.985, 9.802], [2.491, 6.546, 9.981], [3.01, 3.944, 6.738], [10.464, 6.344, 6.887], [6.355, 4.455, 5.523], [4.367, 0.51, 7.301], [9.653, 5.489, 11.922], [0.794, 1.024, 10.372], [6.38, 6.475, 9.318], [2.219, 2.569, 7.05], [7.271, 3.165, 5.938], [0.411, 2.3, 9.403], [5.796, 7.965, 9.082], [9.401, 7.14, 5.881], [5.075, 1.674, 8.203], [6.118, 9.913, 17.752], [9.193, 9.974, 23.278], [5.778, 4.576, 17.801], [0.491, 1.777, 20.044], [5.693, 8.511, 21.885], [2.134, 5.694, 19.592], [2.193, 0.734, 21.698], [2.194, 3.259, 21.887], [7.444, 0.768, 23.654], [0.588, 8.133, 18.175], [2.034, 2.281, 15.104], [9.173, 2.083, 18.099], [7.442, 7.392, 22.175], [3.942, 6.019, 23.646], [7.43, 7.073, 20.067], [3.795, 3.097, 18.405], [2.194, 9.976, 23.28], [3.944, 8.826, 23.706], [9.191, 0.728, 21.696], [7.506, 8.265, 18.1], [7.488, 1.846, 20.063], [5.654, 7.378, 18.322], [4.248, 9.276, 16.434], [0.242, 9.787, 19.556], [7.331, 3.02, 18.326], [3.944, 0.768, 23.65], [2.194, 8.509, 21.888], [7.12, 1.463, 16.472], [5.694, 5.985, 21.693], [1.63, 6.33, 15.258], [3.943, 2.144, 22.179], [9.193, 3.254, 21.89], [5.693, 4.728, 23.275], [7.44, 3.578, 23.705], [3.942, 7.395, 22.177], [0.036, 3.715, 17.498], [7.442, 8.826, 23.702], [3.871, 8.404, 18.356], [0.475, 4.804, 16.046], [0.444, 3.575, 23.705], [0.48, 7.6, 16.326], [5.694, 9.977, 23.278], [9.195, 8.505, 21.887], [0.44, 6.016, 23.655], [5.902, 0.374, 19.64], [4.095, 9.92, 19.678], [9.197, 5.978, 21.694], [2.048, 0.482, 19.555], [2.188, 5.983, 21.696], [3.944, 3.578, 23.705], [10.276, 4.844, 19.214], [9.271, 0.592, 19.559], [0.443, 7.389, 22.18], [3.886, 7.095, 20.075], [5.668, 5.827, 19.595], [2.398, 6.916, 18.015], [0.444, 8.825, 23.706], [7.443, 6.019, 23.646], [8.3, 4.263, 16.985], [2.193, 4.727, 23.278], [7.442, 2.141, 22.18], [0.723, 7.128, 20.051], [3.558, 1.977, 20.007], [0.444, 2.14, 22.179], [5.693, 3.26, 21.884], [7.554, 4.653, 19.652], [7.31, 6.906, 16.496], [2.33, 1.564, 17.665], [5.696, 0.734, 21.698], [9.193, 4.726, 23.279], [0.441, 0.766, 23.65], [2.336, 10.249, 15.476], [8.742, 0.75, 16.177], [4.446, 2.735, 13.553], [2.15, 9.468, 18.143], [6.143, 4.325, 15.148], [4.344, 1.482, 16.157], [8.927, 5.886, 19.757], [10.056, 1.95, 15.759], [0.152, 3.481, 13.232], [8.976, 9.95, 17.398], [7.599, 9.754, 19.708], [3.124, 9.108, 15.604], [2.88, 7.928, 15.09], [5.624, 0.229, 16.242], [0.514, 2.104, 14.227], [5.569, 2.011, 18.468], [4.557, 4.351, 14.317], [4.012, 4.605, 19.712], [4.99, 5.563, 13.153], [8.632, 0.119, 14.532], [3.829, 1.692, 12.916], [6.146, 9.981, 14.753], [6.891, 5.239, 16.42], [1.958, 4.053, 18.302]]}, "structure_after_r2SCAN": {"cell_angstrom": [10.5, 10.5, 29.0], "elements": "O Si O O O O O O O O O O O Si Si Si O O Si Si O O O O Si Si O Si Si O Si O Si O O O O Si O Si Si O O O Si O O O O O Si O O O O O O O Si O Si O Si O O Si Si Si Si O O O O Hf O O O Hf O O O Hf O O Hf O O Hf Hf O O Hf O O O O Hf O O O O Hf Hf O Hf O Hf Hf O Hf O O O Hf O O Hf O O Hf O O O Hf Hf O Hf O O O O Hf Hf O O Hf O O O O O Hf O O Ge O O O O Ge O O O O B O Ge Ge O Ge O O O B O Ge O", "tags": "10011000111011110011001000001110011011000111110101101001111000011100110012112122211122112221111112212122222121121222112122112111221221122111222111111111111111111111111", "positions_angstrom": [[7.532, 8.934, 12.409], [8.002, 7.991, 6.18], [7.133, 3.147, 7.55], [7.987, 6.47, 9.56], [1.022, 6.708, 10.612], [8.863, 3.274, 5.643], [6.727, 7.056, 5.793], [1.797, 2.548, 8.629], [9.995, 8.12, 12.256], [3.239, 4.529, 15.175], [4.235, 7.925, 12.415], [3.029, 1.208, 6.715], [0.54, 0.544, 12.877], [7.2, 10.11, 13.495], [9.823, 3.783, 11.843], [2.676, 0.653, 15.739], [7.755, 9.486, 5.518], [6.931, 1.698, 5.294], [4.558, 6.369, 11.884], [3.861, 9.468, 11.993], [6.109, 5.636, 7.926], [7.339, 0.576, 7.654], [0.041, 3.386, 10.439], [2.779, 5.827, 8.531], [5.842, 5.8, 6.338], [6.678, 1.872, 8.421], [9.803, 2.257, 8.098], [6.895, 0.259, 6.095], [4.551, 8.807, 9.46], [9.024, 6.483, 18.177], [0.241, 6.666, 12.055], [10.271, 7.116, 8.311], [10.006, 3.238, 6.78], [2.287, 9.639, 11.565], [8.44, 2.936, 11.899], [5.298, 10.439, 6.097], [5.718, 6.109, 10.751], [7.797, 1.511, 11.446], [10.113, 4.796, 7.226], [2.876, 5.554, 6.931], [8.895, 7.682, 8.969], [7.092, 1.811, 9.996], [8.914, 0.314, 11.416], [4.852, 9.75, 10.739], [8.927, 9.163, 11.584], [2.634, 1.749, 11.839], [8.03, 8.326, 7.764], [3.26, 5.715, 11.166], [1.516, 6.285, 6.346], [4.107, 0.267, 12.98], [1.526, 0.57, 11.567], [4.183, 9.732, 8.263], [6.843, 0.978, 12.661], [0.881, 2.665, 6.131], [4.234, 6.1, 6.208], [9.071, 8.823, 10.032], [1.188, 6.356, 13.318], [3.253, 7.924, 9.797], [2.498, 6.509, 9.978], [3.01, 3.944, 6.738], [10.464, 6.344, 6.887], [6.355, 4.455, 5.523], [4.367, 0.51, 7.301], [9.691, 5.392, 11.939], [0.714, 0.868, 10.192], [6.382, 6.467, 9.316], [2.219, 2.569, 7.05], [7.271, 3.165, 5.938], [0.399, 2.24, 9.353], [5.822, 7.952, 9.032], [9.401, 7.14, 5.881], [5.075, 1.674, 8.203], [6.305, 9.461, 17.383], [9.023, 9.208, 22.931], [5.765, 4.018, 17.46], [0.331, 1.035, 19.691], [5.522, 7.745, 21.538], [1.914, 4.908, 19.257], [2.022, -0.032, 21.351], [2.023, 2.493, 21.54], [7.273, 0.002, 23.307], [0.356, 7.457, 17.921], [2.018, 1.822, 14.849], [9.033, 1.39, 17.722], [7.272, 6.626, 21.828], [3.771, 5.252, 23.299], [7.243, 6.35, 19.724], [3.608, 2.329, 18.061], [2.023, 9.21, 22.933], [3.774, 8.06, 23.359], [9.021, -0.038, 21.348], [7.362, 7.64, 17.785], [7.381, 1.12, 19.703], [5.499, 6.814, 17.985], [4.233, 9.064, 16.356], [0.102, 9.042, 19.336], [7.183, 2.38, 18.03], [3.773, 0.002, 23.303], [2.023, 7.743, 21.54], [7.032, 1.097, 16.203], [5.523, 5.219, 21.346], [1.55, 5.866, 15.183], [3.772, 1.377, 21.832], [9.022, 2.488, 21.543], [5.523, 3.961, 22.928], [7.27, 2.812, 23.358], [3.771, 6.628, 21.83], [-0.131, 3.116, 17.114], [7.272, 8.06, 23.354], [3.604, 7.589, 17.877], [0.391, 4.303, 15.761], [0.274, 2.809, 23.358], [0.262, 7.137, 16.016], [5.524, 9.211, 22.931], [9.024, 7.739, 21.54], [0.27, 5.25, 23.308], [5.75, -0.368, 19.29], [3.984, 9.158, 19.202], [9.026, 5.212, 21.347], [1.904, -0.27, 19.218], [2.017, 5.216, 21.349], [3.773, 2.811, 23.357], [10.138, 4.135, 18.919], [9.126, -0.143, 19.224], [0.272, 6.623, 21.833], [3.676, 6.354, 19.667], [5.478, 5.179, 19.223], [2.062, 6.114, 17.666], [0.273, 8.059, 23.359], [7.272, 5.253, 23.299], [8.264, 3.693, 16.744], [2.022, 3.96, 22.931], [7.271, 1.375, 21.833], [0.52, 6.375, 19.752], [3.387, 1.219, 19.67], [0.273, 1.374, 21.832], [5.522, 2.494, 21.537], [7.417, 3.934, 19.396], [7.239, 6.361, 16.174], [2.202, 0.795, 17.318], [5.525, -0.032, 21.351], [9.023, 3.96, 22.931], [0.27, -0.0, 23.303], [2.397, 9.703, 15.045], [8.701, 0.345, 16.076], [4.383, 2.646, 13.182], [1.949, 8.738, 17.817], [6.157, 3.862, 14.804], [4.254, 1.138, 15.924], [8.766, 5.163, 19.443], [10.014, 1.572, 15.52], [0.197, 3.312, 13.157], [8.963, 9.405, 17.181], [7.444, 9.004, 19.471], [3.173, 8.683, 15.55], [3.002, 7.36, 15.591], [5.588, -0.116, 16.02], [0.468, 1.84, 14.021], [5.427, 1.378, 18.216], [4.535, 4.121, 14.112], [3.858, 3.887, 19.29], [4.94, 5.533, 13.176], [8.542, -0.272, 14.428], [3.72, 1.581, 12.681], [5.996, 9.669, 14.48], [6.901, 4.682, 16.122], [1.772, 3.283, 17.965]]}, "run_times": ["melt and quench of 2 cells with the learned potential PET-MAD, 64 runs (167 atoms): 2,628 to 5,734 s each on 4 vCPUs (AMD EPYC, Intel Xeon).", "r²SCAN relaxation, 127 runs (167 atoms): 89 to 947 s each on 16 vCPUs (AMD EPYC, Intel Xeon).", "HSE06 single point, 4 runs (167 atoms): 550 to 1,149 s each on 16 vCPUs (AMD EPYC, Intel Xeon)."]}